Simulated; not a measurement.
{"formula": "C4H5AgN2", "space_group": "P2_1/c", "property": "relaxed structure and formation energy", "method": {"name": "r²SCAN+rVV10", "program": "dft", "known_error": "On molecular and organic crystals with hydrogen in our tests, none with a Hubbard U, it put 14 formation energies 0.1 eV per atom below their measured enthalpies, and made volumes 5% too small, on average. Its competing phases and elements may have used any of our builds. Put on one zero, their energies agreed within 0.13 meV per atom in nine of ten, but about one magnetic run in fifty ended in another state."}, "notes": ["The hull is built from a list of measured and predicted phases of these elements, in the same method. Most of those were relaxed by a learned potential and then loosely by DFT, which in a few left the potential's cell as it was.", "In our tests the cohesive energies of 22 transition metals missed by 0.4 eV per atom on average, and a compound carries its elements' errors in proportion.", "The formation energy leaves out zero-point energy, which matters with so much hydrogen.", "An organic compound can lie far above the hull and still keep, since its bonds change only over high barriers.", "The groups are judged by their atoms' distances, and leave out bonds to metals.", "A label such as Ag1 counts that element's sites, in the structure's order.", "The formation energy is relative to fcc Ag, graphite, N₂ molecules and H₂ molecules.", "Our list of phases has no other structure of this formula, so none was compared.", "The gap in r²SCAN+rVV10 is typically 20 to 30% too narrow, by our tests."], "caution": "Some of these results are doubtful; see the notes after them.", "structure": {"cell": {"a": 7.372, "b": 5.81, "c": 12.807, "beta": 121.6}, "sites": [["Ag", "2a", 0, 0, 0], ["Ag", "2b", 0.5, 0, 0], ["C", "4e", 0.1565, 0.0655, 0.2717], ["C", "4e", 0.2646, 0.5463, 0.8818], ["C", "4e", 0.2666, 0.7368, 0.2443], ["C", "4e", 0.308, 0.5442, 0.1841], ["N", "4e", 0.1581, 0.5724, 0.685], ["N", "4e", 0.3353, 0.746, 0.3643], ["H", "4e", 0.0805, 0.2317, 0.2492], ["H", "4e", 0.1594, 0.4796, 0.1054], ["H", "4e", 0.3848, 0.0973, 0.7482], ["H", "4e", 0.2975, 0.4918, 0.9704], ["H", "4e", 0.4125, 0.5981, 0.1517]], "relaxed_in": "r²SCAN+rVV10", "before_relaxation": {"source": "a measured one from the Crystallography Open Database", "space_group": "P2_1/c", "cell": {"a": 7.891, "b": 5.971, "c": 13.157, "beta": 124.36}, "sites": [["Ag", "2a", 0, 0, 0], ["Ag", "2b", 0.5, 0, 0], ["C", "4e", 0.1544, 0.0462, 0.272], ["C", "4e", 0.2653, 0.5598, 0.8803], ["C", "4e", 0.2648, 0.7361, 0.2447], ["C", "4e", 0.3049, 0.5524, 0.1856], ["N", "4e", 0.1523, 0.5824, 0.6842], ["N", "4e", 0.3366, 0.7414, 0.3641], ["H", "4e", 0.0895, 0.1838, 0.2582], ["H", "4e", 0.2378, 0.5842, 0.0996], ["H", "4e", 0.253, 0.0856, 0.6953], ["H", "4e", 0.2902, 0.508, 0.9542], ["H", "4e", 0.4501, 0.5392, 0.2237]]}}, "values": {"formation_energy_eV_per_atom": -0.012, "energy_above_hull_meV_per_atom": 194, "cohesive_energy_eV_per_atom": 4.62, "band_gap_eV": 3.72, "gap_is_direct": false, "least_direct_gap_eV": 3.74, "density_g_per_cm3": 2.69, "volume_Å3_per_atom": 9.73, "magnetic_order": "none", "covalent_groups_of_non_metals_per_formula_unit": {"C4H5N2": 1}, "dimensions_of_bonding": 1, "is_polar": false, "nearest_neighbours_Å": {"C–H": 1.08, "C–N": 1.34, "Ag–N": 2.06}, "neighbours": {"Ag1 and Ag2": "2 N at 2.06 to 2.08 Å (180° apart)", "C1 and C2": "1 H at 1.08 Å, 1 C at 1.37 Å and 1 N at 1.37 to 1.38 Å (C–C–N 108°)", "C3": "2 N at 1.34 and 1.35 Å and 1 C at 1.48 Å", "C4": "3 H (2 at 1.09 and 1 at 1.10 Å) and 1 C at 1.48 Å", "N1 and N2": "2 C at 1.34 to 1.38 Å (106° apart) and 1 Ag at 2.06 to 2.08 Å", "H1, H2, H3, H4 and H5": "1 C at 1.08 to 1.10 Å"}, "shortest_distances_of_other_pairs_Å": {"Ag–Ag": 3.69}, "lowest_mixture_of_other_formulas": [{"formula": "NH3", "space_group": "P2_13", "share_of_atoms": 0.5, "formation_energy_eV_per_atom": -0.365, "structure_is_from": "the Materials Project"}, {"formula": "C", "share_of_atoms": 0.312}, {"formula": "C3H6N6", "space_group": "P2_1/c", "share_of_atoms": 0.104, "formation_energy_eV_per_atom": -0.23}, {"formula": "Ag", "share_of_atoms": 0.083}], "energy_above_that_mixture_meV_per_atom": 194}, "measured": ["Measured at 150 K: a = 7.738 Å, b = 5.925 Å, c = 13.072 Å and β = 123.42° (Ogborn et al., Chemical Science, 2012; COD 1515086). The relaxed volume is 6.6% smaller. In the measured cell, the relaxed fractional coordinates put every atom but H within 0.08 Å of its measured place, and every H within 0.26 Å. A measured place of H is often rough, above all where it was found with X-rays, which hardly see H and put it too near the atom that it is bonded to.", "The calculation began from the structure of COD 7203321 (Huang et al., CrystEngComm, 2006, doi:10.1039/b602465c).", "Measured: volume 10.42 Å³/atom (150 K, diffraction).", "Measured: volume 8.44 Å³/atom (293 K, diffraction).", "Measured: volume 9.29 Å³/atom (293 K, diffraction)."], "notes_on_the_results": {"notes": ["DFT reaches this structure both by itself and after a learned potential has taken the relaxation's first steps. No distortion of lower symmetry was looked for, except any that an order of spins or orbitals brings, so the crystal may be unstable against one.", "Its volume ends 9% smaller and its cell's a ends 7% shorter than in the measured structure from which it began. The calculation leaves out thermal and zero-point expansion.", "The strongest bonds, judged by their lengths, form chains, and the shortest contact between those is H–H at 2.11 Å. Between atoms other than H it is C–C at 3.18 Å.", "No moments survive from a start with parallel spins.", "The band gap is indirect, from Γ to the zone-boundary point k = (0, 0.5, 0.5). The least direct gap lies at Γ. Here k is in the reciprocal axes of the conventional cell."]}, "run_times": {"relaxation_and_ground_state": ["The learned potential PET-MAD, first guess at the structure, which DFT may not use (48 atoms): 23 s on 4 vCPUs (Intel Xeon).", "r²SCAN+rVV10 single point, 2 runs (48 atoms, 18 k-points, spin-polarised): 9 to 13 s each on 16 vCPUs (AMD EPYC).", "r²SCAN+rVV10 relaxation, 5 runs (48 atoms): from 7 s (18 k-points, 2 steps) to 19 s (18 k-points, 11 steps) on 16 vCPUs (AMD EPYC), summing to 68 s.", "r²SCAN+rVV10 single point with band energies, 2 runs (48 atoms, 18 k-points): 9 s (bands at 26 k-points) and 19 s (bands at 73 k-points) on 16 vCPUs (AMD EPYC).", "Together these used 33 vCPU-minutes."]}}